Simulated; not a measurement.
{"formula": "TiO2", "space_group": "Pbcn", "property": "effective masses", "method": {"name": "r²SCAN without spin–orbit coupling or phonons, as the bare bands' conductivity masses, averaged over each edge's carriers at 300 K", "program": "The DFT code and BoltzTraP2 26.3.1", "known_error": "We have no test on bands as narrow as its electrons', whose masses depend strongly on the functional, and whose real carriers often hop as small polarons, while in our tests the holes' masses of nine semiconductors were 13% off HSE06's."}, "notes": ["A carrier's mass is the harmonic mean over directions.", "The distance to the next band is the least at one k-point, among the states within 0.1 eV of the edge.", "Coordinates of k are in the reciprocal axes of the conventional cell.", "The remaining notes are on the crystal's structure and ground state.", "A real form can lie above another if it is made at high pressure or temperature. DFT can also misrank two forms, as r²SCAN puts rutile above anatase, and hcp Co above bcc.", "In a wide-gap oxide of Ti, V, Nb, Ta, Mo or W, the gap in r²SCAN is typically 0 to 15% below the measured edge of absorption, by our tests."], "values": {"electron_mass_mₑ": 3.2, "electron_masses_by_direction_mₑ": {"along a": 2.6, "along c": 3.1, "along b": 4.5}, "electron_density_of_states_mass_mₑ": 7.7, "effective_density_of_conduction_states_at_300_K_per_cm3": 5.3e+20, "conduction_bottom_at": "zone-boundary point k = (0, 0, 0.5)", "distance_to_the_next_conduction_band_eV": 0.0, "hole_mass_mₑ": 1.6, "hole_masses_by_direction_mₑ": {"along a": 0.78, "along c": 3.0, "along b": 4.3}, "hole_density_of_states_mass_mₑ": 3.0, "effective_density_of_valence_states_at_300_K_per_cm3": 1.3e+20, "valence_top_at": "Γ", "distance_to_the_next_valence_band_eV": 0.0}, "measured": ["Measured on TiO2 (anatase, I41/amd): electron mass 1 m_e (smallest effective mass, slightly oxygen-deficient).", "Measured on TiO2 (anatase, I41/amd): electron mass 1 m_e (single crystal).", "Measured on TiO2 (anatase, I41/amd): electron mass 1 m_e (approximate).", "Measured on TiO2 (anatase, I41/amd): hole mass 0.8 m_e.", "Measured on TiO2 (anatase, I41/amd): hole mass 0.8 m_e (298 K)."], "structure": {"cell": {"a": 4.545, "b": 5.514, "c": 4.894}, "sites": [["Ti", "4c", 0, 0.1757, 0.25], ["O", "8d", 0.2289, 0.1182, 0.5809]], "relaxed_in": "r²SCAN", "starting_structure": "a measured one from the Crystallography Open Database"}, "ground_state": {"method": "r²SCAN", "program": "dft", "energy_above_hull_meV_per_atom": 8, "magnetic_order": "none"}, "notes_on_the_results": {"notes": ["Two bands meet at the conduction bottom.", "The remaining notes are on the crystal's structure and ground state.", "The crystal lies 8 meV per atom above another structure of this formula, a measured one (COD 7206075) in space group I4_1/amd."]}, "run_times": {"this_property": ["r²SCAN single point with band energies, 2 runs (12 atoms, 72 k-points): 8 s (bands at 138 k-points) and 16 s (bands at 84 k-points) on 4 vCPUs (AMD EPYC).", "r²SCAN single point with band energies, 4 runs (12 atoms, 72 k-points): from 4 s (bands at 277 k-points) to 5 s (bands at 320 k-points) on 16 vCPUs (AMD EPYC), summing to 18 s.", "BoltzTraP2, band interpolation and Boltzmann transport (12 atoms, 9 bands, 723 irreducible k-points): 40 s on 4 vCPUs (AMD EPYC).", "Together these used 9.1 vCPU-minutes."]}}